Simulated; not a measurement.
{"formula": "LiScTl2", "space_group": "P4/mmm", "property": "optical response and colour of a metal", "method": {"name": "r²SCAN", "program": "dft", "known_error": "In our tests on 21 metals, its reflectance near 633 nm missed the measured one by 4 percentage points in the median, but by 19 to 28 in copper, TiN and AuAl₂, and in an earlier test by 38 in VN."}, "notes": ["The spectrum is that of independent particles, without local fields or spin–orbit coupling. The free electrons' damping isn't calculated, but taken as 0.1 eV. The transitions between bands are smeared by 0.1 eV, and their lifetimes, which would smooth peaks and dips, are left out.", "A reflectance is a flat surface's at normal incidence, and the colour is that of its mirror reflection in daylight. They and ε are means over polarisations. The film is free-standing and has that mean ε, and the sunlight is AM1.5G. The sphere is far smaller than the wavelength, and a value for a range is a mean over photon energy.", "The lowest plasmon is taken as the first energy at which ε₁ rises through zero with an ε₂ under 2, or under 5 if that zero is sharp. The strongest peak of energy loss can lie far higher. Over 8 eV ε₁ often grazes zero, so the plasmon can be many eV wide, and another zero could have counted. Its energy hasn't been tested against measurement."], "caution": "The crystal's structure or ground state is in some doubt; see the notes after the results.", "values": {"unscreened_plasma_energy_of_free_electrons_eV": 5.46, "least_unscreened_plasma_energy_over_polarisations_eV": 4.98, "polarisation_of_plasmon_and_onset": "along c", "lowest_plasmon_eV": 11.21, "interband_onset_eV": null, "reflectance_percent": {"450 nm": 58, "550 nm": 62, "633 nm": 64, "650 nm": 64}, "permittivity_at_633_nm": {"ε1": -7.7, "ε2": 26}, "interband_ε2": {"0.5 eV": 13, "0.75 eV": 18, "1 eV": 22, "1.25 eV": 25, "1.5 eV": 32, "2 eV": 25, "3 eV": 13, "5 eV": 3.4}, "plasmonic_quality_−ε1/ε2_at_633_nm": 0.29, "colour_CIELAB": {"L*": 83, "a*": 0, "b*": 4, "C*": 4}, "sunlight_absorbed_by_an_opaque_piece_percent": 37, "daylight_through_a_10_nm_film_percent": 20, "width_of_hyperbolic_range_eV": 0.0, "absorption_of_a_small_sphere_in_water_um2_per_um3": {"400 to 700 nm": 15, "700 to 1350 nm": 4.8}, "mean_interband_ε2_from_800_to_2500_nm": 23}, "structure": {"cell": {"a": 4.914, "c": 3.635}, "sites": [["Li", "1a", 0, 0, 0], ["Sc", "1c", 0.5, 0.5, 0], ["Tl", "2e", 0, 0.5, 0.5]], "relaxed_in": "r²SCAN", "starting_structure": "a calculated one from the Open Quantum Materials Database"}, "ground_state": {"method": "r²SCAN", "program": "dft", "energy_above_hull_meV_per_atom": 0, "magnetic_order": "none"}, "notes_on_the_results": {"notes": ["The free electrons' plasma energy is 5.46 eV (5.0 across c and 6.3 along c). The plasmon is given for light polarised along c, where the crystal conducts best. That polarisation's ε₁ first rises through zero at 1.22 eV, but with an ε₂ of 15 that is too damped to count as a plasmon. The lowest zero that is sharp, or has little loss, is the plasmon at 11.21 eV.", "Up to 8 eV, the mean ε₂ of the transitions between bands has local peaks of 33 at 1.6 eV and 5.5 at 6.2 eV. For light polarised along c, the ε₂ of the transitions between bands is already over 1 at 0.3 eV, the lowest energy that is looked at, so no onset is given. A clear window, in which it stays under 1 just above the plasmon, is looked for only where the plasmon lies under 5 eV.", "At 633 nm, depending on the polarisation, it reflects 65% across c and 61% along c, a contrast of 4 points.", "The absorption of a small sphere of it in water has no strong, clear peak between 0.5 and 5 eV, but rises to 138 μm² per μm³ by 5 eV. The sphere's plasmon needs ε₁ near −3.5 and a small ε₂.", "From 0.91 eV to 1.21 eV, ε₁ is negative for one polarisation and positive for another, and that is the widest of several such stretches. But to count as hyperbolic it has to be larger in size than ε₂ in both, and no such range is 0.05 eV wide. Within that stretch it comes nearest at 1.18 eV, where ε is 4.9 + 32i across c and −2.2 + 14i along c.", "The remaining notes are on the crystal's structure and ground state.", "Learned potentials relaxed some other structures of this formula and put them higher, and DFT didn't calculate them, so one may still be lower."]}, "run_times": {"this_property": ["r²SCAN single point with independent-particle optics (4 atoms, 686 k-points, 52 bands, k·p interpolation between the k-points): 45 s on 4 vCPUs (Intel Xeon)."]}}